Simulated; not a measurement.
{"formula": "BaYAg2", "space_group": "P4/mmm", "property": "orbital make-up of the electronic states", "method": {"name": "r²SCAN, with Löwdin's projections of the states", "program": "our DFT code", "known_error": "In our tests on 61 crystals, our DFT code and VASP agreed within 0.05 eV on a centre and 1 point on a share nine times in ten, but another choice of orbitals often changes a share by 10 to 60% of itself, and typically moves a centre by 0.1 eV, or by 0.3 for an early metal's d and 0.7 for a metal's p."}, "notes": ["Our DFT code projects the states on free atoms' orbitals, made orthogonal by Löwdin's method, and our own script averages over energy, so counts and shares are approximate.", "A shell's centre is the mean energy of the middle 80% of its filled states, over all its element's atoms, and its marks are the means around their 10% and 90% points. Its count includes its share of the bonds, so a formally empty shell has one too.", "Energies are from the Fermi level, and states are counted down to −12 eV, or −17 for Ba 5p and Y 4d. A shell may have gaps between its marks, so its centre is a mean and needn't be a level. Weight in a distant band can pull a mark far out, and the centre too.", "Densities of states are of both spins, and are converged to about 5%, except beside narrow peaks and in dips. Those at the Fermi level are averaged over about 0.1 eV, so beside a steep edge they take in its tail.", "The rest of the states lies in shells that aren't named, such as most elements' outer s, or in no orbital, as between the atoms. Most metals' empty p shells aren't projected on, so their neighbours' counts and shares take in part of that weight.", "The empty d shell of Ba is projected on for the shares, and not for the counts.", "The d shells of Ba and Y are wide enough to take in part of the neighbours' states, so their weight in the filled states and at the Fermi level can be too high.", "These states are calculated without spin–orbit coupling, which would split Ba 5p."], "values": {"filled_shells": {"Ba 5p": {"electrons_per_atom": 6.0, "centre_eV": -14.28, "lower_mark_eV": -14.7, "upper_mark_eV": -13.9}, "Y 4d": {"electrons_per_atom": 2.2, "centre_eV": -1.86, "lower_mark_eV": -5.3, "upper_mark_eV": -0.2}, "Ag 4d": {"electrons_per_atom": 9.8, "centre_eV": -5.09, "lower_mark_eV": -5.5, "upper_mark_eV": -4.7}}, "states_at_the_fermi_level_per_eV_per_atom": 0.91, "mean_states_per_eV_per_atom_in_ranges_from_the_fermi_level": {"−1.5 to 0 eV": 0.48, "−0.3 to 0 eV": 0.8, "0 to 0.3 eV": 0.86, "0 to 1.5 eV": 0.83}, "shares_at_the_fermi_level_percent": {"Y 4d": 35, "Ba 5d": 34, "Ag 4d": 3, "the rest": 29}, "states_at_the_fermi_level_per_eV_per_atom_of_its_element": {"Ba 5d": 1.23, "Y 4d": 1.26, "Ag 4d": 0.058}}, "structure": {"cell": {"a": 3.811, "c": 7.795}, "sites": [["Ba", "1a", 0, 0, 0], ["Y", "1b", 0, 0, 0.5], ["Ag", "2h", 0.5, 0.5, 0.3053]], "relaxed_in": "r²SCAN", "starting_structure": "a calculated one from the Alexandria database"}, "ground_state": {"method": "r²SCAN", "program": "our DFT code", "energy_above_hull_meV_per_atom": 49, "magnetic_order": "none"}, "notes_on_the_results": {"notes": ["Within 1.5 eV of the Fermi level the density of states, per eV and atom and averaged over about 0.1 eV, is highest (1.45) at +0.90 eV. It stays above half of that from +0.58 to +1.28 eV. Within 1.5 eV of the Fermi level it is lowest (0.17) at −1.35 eV."]}, "run_times": {"this_property": ["Our DFT code, r²SCAN single point with density of states, 2 runs (4 atoms, 405 k-points, 2,601-point k-mesh for the density of states): 39 to 40 s each on 4 vCPUs (Intel Xeon).", "Of these, the runs added for the analysis of the shells (methods run: r²SCAN) used 2.6 vCPU-minutes.", "Of these, the runs added for the analysis of the Fermi level (methods run: r²SCAN) used 2.7 vCPU-minutes.", "A calculation may also rest on runs that weren't added for it."]}}